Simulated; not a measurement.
{"formula": "Sn3(PO4)2", "space_group": "C2/c", "property": "orbital make-up of the electronic states", "method": {"name": "r²SCAN, with Löwdin's projections of the states", "program": "our DFT code", "known_error": "In our tests on 61 crystals, our DFT code and VASP agreed within 0.05 eV on a centre and 1 point on a share nine times in ten, but another choice of orbitals often changes a share by 10 to 60% of itself, and typically moves a centre by 0.1 eV, or by 0.3 for an early metal's d and 0.7 for a metal's p."}, "notes": ["Our DFT code projects the states on free atoms' orbitals, made orthogonal by Löwdin's method, and our own script averages over energy, so counts and shares are approximate.", "A shell's centre is the mean energy of the middle 80% of its filled states, over all its element's atoms, and its marks are the means around their 10% and 90% points. Its count includes its share of the bonds, so a formally empty shell has one too.", "What a shell has below the lowest energy that is counted, as in the 2s bands of N, O and F, is left out, so its count can be short.", "Energies are from the valence-band top, and states are counted down to −12 eV, or −17 for Sn 5s. A shell may have gaps between its marks, so its centre is a mean and needn't be a level. Weight in a distant band can pull a mark far out, and the centre too.", "The shares of the highest filled and the lowest empty state are means over any states that are degenerate with them. Those within 0.3 eV can differ, since a flatter band nearby can outweigh that state.", "The rest of the states lies in shells that aren't named, such as most elements' outer s, or in no orbital, as between the atoms.", "These states are calculated without spin–orbit coupling, which would split Sn 5p.", "The remaining notes are on the crystal's structure and ground state.", "The gap in r²SCAN is typically 20 to 30% too narrow, by our tests."], "structure": {"cell": {"a": 11.91, "b": 8.5, "c": 9.296, "beta": 118.34}, "sites": [["Sn", "4e", 0, 0.0871, 0.25], ["Sn", "8f", 0.1454, 0.4579, 0.9504], ["P", "8f", 0.2351, 0.2062, 0.6901], ["O", "8f", 0.1188, 0.2738, 0.244], ["O", "8f", 0.1593, 0.3559, 0.6152], ["O", "8f", 0.192, 0.0735, 0.5586], ["O", "8f", 0.2113, 0.1573, 0.833]], "relaxed_in": "r²SCAN", "starting_structure": "a guess, made by putting other elements into another crystal's structure, and relaxing or resizing it with learned potentials"}, "values": {"filled_shells": {"Sn 5s": {"electrons_per_atom": 1.7, "centre_eV": -3.65, "lower_mark_eV": -8.6, "upper_mark_eV": -0.3}, "Sn 5p": {"electrons_per_atom": 1.0, "centre_eV": -3.77, "lower_mark_eV": -7.6, "upper_mark_eV": -0.7}, "P 3p": {"electrons_per_atom": 1.1, "centre_eV": -6.2, "lower_mark_eV": -7.8, "upper_mark_eV": -4.0}, "O 2p": {"electrons_per_atom": 5.0, "centre_eV": -4.02, "lower_mark_eV": -7.6, "upper_mark_eV": -1.7}}, "shares_within_0.3_eV_of_the_valence_band_top_percent": {"Sn 5s": 47, "O 2p": 37, "Sn 5p": 12, "P 3p": 1, "the rest": 2}, "shares_within_0.3_eV_of_the_conduction_band_bottom_percent": {"Sn 5p": 83, "O 2p": 4, "P 3p": 1, "Sn 5s": 1, "the rest": 12}, "shares_of_the_highest_filled_state_percent": {"Sn 5s": 49, "O 2p": 36, "Sn 5p": 13, "P 3p": 1, "the rest": 2}, "shares_of_the_lowest_empty_state_percent": {"Sn 5p": 83, "O 2p": 3, "P 3p": 1, "the rest": 12}}, "ground_state": {"method": "r²SCAN", "program": "our DFT code", "energy_above_hull_meV_per_atom": 23, "magnetic_order": "none"}, "notes_on_the_results": {"notes": ["The remaining notes are on the crystal's structure and ground state.", "The crystal lies 23 meV per atom above another structure of this formula, a measured one (COD 2106762) in space group P2_1/c."]}, "run_times": {"this_property": ["Our DFT code, r²SCAN single point with density of states (26 atoms, 48 k-points, 567-point k-mesh for the density of states): 60 s on 16 vCPUs (AMD EPYC)."]}}